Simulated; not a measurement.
{"fragment": "Zr(CH3C(CH2)CH3)I3", "formula": "ZrC4H8I3", "face": "D0₂₃-ZrAl₃(110)", "about": "Part of a network of reactions for the thermal atomic layer deposition of ZrAl3 on itself. The slab was cut from the crystal at rev-vdW-DF2's lattice (a = 4.007, c = 17.296 Å), and is 8.6 Å thick, with its lowest 57% of atoms held and Al outermost. In rev-vdW-DF2 it had the lowest surface energy of 26 endings of 5 low-index faces that aren't polar, each in its smallest cell, at chemical potentials midway between those of the film's equilibria with its two neighbouring solids. In rev-vdW-DF2's tests of this slab with Cl, CO and an adatom, a finer k-mesh than the energies' moved an energy of adsorption by up to 0.03 eV (1.9%), a wider cell (where the site was the same) by 0.01 eV (0.7%), and more held layers by 0.05 eV (3.6%), where the percentages are of those energies' mean size. The film is taken to be this form of the crystal, though it may grow in another, or be amorphous.", "method": "Plane-wave PAW DFT. rev-vdW-DF2 made the structures and vibrations, from starts that learned potentials proposed, and r²SCAN+rVV10, optB88-vdW and RPBE are single points on those structures. optB88-vdW is close kin to rev-vdW-DF2, so their agreement shows little, and RPBE has no dispersion, so it binds large fragments too weakly. A star marks what is adsorbed. Each fragment is alone in its cell on a clean face, where a film that grows is crowded and rough. Energies are electronic, with no zero-point energy unless they say so. The slab is Al66Zr18, with its lowest 48 atoms held, in a cell of 1.47 nm² by 27.5 Å, with a dipole correction. Its k-mesh is 2×2 shifted for structures and 3×3 shifted for energies, which are extrapolated from a Gaussian smearing of 0.2 eV. Each energy had a search for lower electronic states. rev-vdW-DF2's also tested for a magnet, and the other methods have spin only where it found one. Free molecules and solids were relaxed in rev-vdW-DF2 too, in cells and meshes of their own, and each method has one cutoff for them and the slab. Atoms count as bonded within 1.22 times the sum of their covalent radii plus 0.1 Å, and hollows of different stacking aren't told apart. Wavenumbers are with the slab held still, so by the reduced mass the stretch of a bond to one of its atoms is too low, by up to about half where that atom is much the lighter.", "search": "The learned potential PET-MAD relaxed 112 starts, which were made by docking it at random sites. It then tried 96 changes to the lowest. Another learned potential relaxed 144 more starts. DFT relaxed 5 of the proposed structures.", "known_errors": ["Against 9 binding energies of H, O and small molecules on Ru, Rh and Ir, derived from measurements, the mean absolute error was 0.33 eV (29% of the mean size) in rev-vdW-DF2, 0.49 (43%) in r²SCAN+rVV10, 0.33 (29%) in optB88-vdW and 0.29 (25%) in RPBE. In rev-vdW-DF2, all of them were too strong. RPBE's error is mostly that of NH₃ and two alkanes, which it binds too weakly or not at all. In rev-vdW-DF2, 7 differences between them of over 0.2 eV (0.61 on average) were 25% off, and 100% had the right sign. So rev-vdW-DF2 missed our pass mark (0.2 eV and 25%, with differences under 50% off and 85% right in sign). Trends between faces are barely tested. No measured case had a halogen, a precursor or a large ligand, or was on Mo or a compound.", "In all 26 whole reactions that were checked against tabulated enthalpies (of metal halides, carbonyls and RuO₄), all four methods put the way from the gaseous precursor to the film too far uphill, by a mean 1.6 to 1.9 eV a molecule (47% to 57% of the mean size). Their spread doesn't show this error, and how it's shared among the steps is unknown.", "A random 75 early fragments were searched again, about three times as hard and from another seed. In rev-vdW-DF2 that found a state over 0.1 eV lower (3% of a mean formation energy) in 6 of them, by at most 0.8 eV. The larger ones among them had had about 50 to 65 starts on PET-MAD, where later ones have 112."], "first_starts_that_became_something_else_on_PET-MAD": {"Zr(CH3C(CH2)CH3)I2* + I*": 22}, "formation_energy_eV": {"reaction": "Zr(solid) + 4 CH4(g) + 3 HI(g) → Zr(CH3C(CH2)CH3)I3* + 5.5 H2(g)", "rev-vdW-DF2": -3.65, "r²SCAN+rVV10": -3.73, "optB88-vdW": -3.87, "RPBE": -1.12, "range": "2.75 eV, 89% of their mean size (0.22 eV without RPBE)", "signs": "agree"}, "in_rev-vdW-DF2": {"bonded": "Zr to 4 Al and 1 Zr; C to 1 Al (×2); I to 1 Al (×3)", "bonds_to_the_slab_Å": {"Zr1–Al(s)": [2.89, 3.12, 3.19, 3.3], "Zr1–Zr(s)": [3.05], "C2–Al(s)": [2.14], "C5–Al(s)": [2.08], "I14–Al(s)": [2.83], "I15–Al(s)": [2.77], "I16–Al(s)": [2.81]}, "own_bonds_Å": {"Zr1–C2": 2.35, "Zr1–H3": 2.17, "Zr1–H4": 2.36, "C2–C5": 1.54, "C5–C6": 1.54, "C5–C10": 1.53, "Zr1–I14": 2.95, "Zr1–I15": 2.95, "Zr1–I16": 2.97}, "bader_charge_e": -1.91, "bader_charges_e": {"Zr1": 1.33, "C2": -0.74, "C5": -0.5, "C6": 0.01, "C10": 0.01, "I14": -0.61, "I15": -0.63, "I16": -0.64}, "work_function_eV": {"clean": 4.21, "with_it": 4.23}, "d_band_centre_of_the_bonded_atoms_when_clean_eV": 1.24, "largest_move_of_a_slab_atom_Å": 0.18, "poses_and_their_eV_above_it_on_the_structures_mesh": [["Zr to 4 Al and 1 Zr; C to 1 Al (×2); I to 1 Al (×3)", 0.0], ["Zr to 4 Al and 1 Zr; C to 1 Al (×2); I to 1 Al (×3)", 0.04], ["Zr to 4 Al and 1 Zr; C to 1 Al; I to 1 Al (×3)", 0.19], ["Zr to 4 Al and 1 Zr; C to 1 Al; I to 1 Al (×2); I to 2 Al", 0.19], ["Zr to 3 Al and 1 Zr; C to 1 Al; I to 1 Al (×2); I to 2 Al", 0.44]], "structure_Å": "Zr1 0.00 0.00 1.60; C2 -2.31 -0.28 1.91; H3 -1.76 -1.26 1.77; H4 -1.97 0.13 2.90; C5 -3.78 -0.72 2.02; C6 -3.88 -1.93 2.97; H7 -4.93 -2.26 3.07; H8 -3.29 -2.79 2.63; H9 -3.52 -1.65 3.99; C10 -4.64 0.43 2.55; H11 -4.58 1.33 1.92; H12 -4.31 0.71 3.57; H13 -5.70 0.13 2.61; I14 0.42 -2.77 2.55; I15 -0.22 2.70 2.77; I16 2.80 0.23 2.58; Zr(s) 0.14 0.24 -1.43; Al(s) -0.39 2.74 0.01; Al(s) -2.31 0.80 0.06; Al(s) 2.76 -0.28 -0.18; Al(s) 0.73 -2.41 -0.24; Al(s) -4.42 -1.36 0.15"}, "run_times": ["a search for a fragment's poses with the learned potential PET-MAD (100 atoms): 905 s on 16 vCPUs (AMD EPYC).", "relaxations with a learned potential, and not DFT (100 atoms): 23 s on one shared H100.", "rev-vdW-DF2 relaxation of a slab, 6 runs (84 to 100 atoms): 34 to 397 s each on 16 vCPUs (AMD EPYC, Intel Xeon).", "rev-vdW-DF2 single point on a slab, with a search for lower electronic states, 3 runs (84 to 100 atoms): 20 to 721 s each on 16 vCPUs (AMD EPYC, Intel Xeon).", "r²SCAN+rVV10 single point on a slab, with a search for lower electronic states, 2 runs (84 to 100 atoms): 112 to 134 s each on 16 vCPUs (AMD EPYC).", "optB88-vdW single point on a slab, with a search for lower electronic states, 2 runs (84 to 100 atoms): 71 to 75 s each on 16 vCPUs (AMD EPYC, Intel Xeon).", "RPBE single point on a slab, with a search for lower electronic states, 2 runs (84 to 100 atoms): 30 to 58 s each on 16 vCPUs (AMD EPYC).", "rev-vdW-DF2 force constants of an adsorbate by finite differences in the DFT code, 3 runs (100 atoms): 444 to 1,004 s each on 16 vCPUs (AMD EPYC, Intel Xeon)."]}